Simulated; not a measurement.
{"property": "formation energy and charge levels of a defect in a 2D semiconductor or insulator", "host": "monolayer MoSSe (Janus 2H)", "formula": "MoSSe", "defect": "an adatom of K on the Se face", "symbol": "K_ad", "series": ["Adatoms on the Se face, in monolayer MoSSe, with what is put in changing", "Monolayers with K as an adatom, with the host changing"], "method": "Plane-wave PAW DFT in our DFT code, on a free-standing monolayer that repeats only in its plane, with no symmetry and no vibrations. r²SCAN+rVV10 made 65 rough relaxations in a cell of 48 sites at one k-point, from different sites, remade bonds, random moves and net spins, and from the lowest neutral shapes among 120 relaxations in a learned potential. The search had no starts from the learned potential PET-MAD. In 3,051 other cases its starts gave a neutral form over 0.1 eV (4% of a typical gap) below the other first starts' in 1.0%, and such a form of another defect in 2.4%. That test covered only neutral states. r²SCAN+rVV10 relaxed the lowest few at each charge in the main cell of 108 sites at Γ, and HSE06, which has no dispersion here, relaxed the lowest few of those, and each charge's shape at the next. r²SCAN+rVV10 also tried HSE06's lowest. rev-vdW-DF2 relaxed only r²SCAN+rVV10's lowest, or failing that HSE06's. Each of these three functionals has its own lattice, which is held. Forces were brought under 0.025 eV/Å. The charges from −2 to +2 were tried. The screened hybrid is a single point on HSE06's structure. It is r²SCAN with a share of exact exchange that follows the sheet's calculated screening, from 6% at short range to 100% at long range. Spin–orbit coupling is only in the values that name it, which are single points with any moment along the normal. Each listed charge's lowest state in the main cell was tested by our DFT code's search for lower electronic states. A charged cell is corrected to a lone defect by our own form of the dielectric-slab correction (after Komsa and others, Phys. Rev. X 4, 031044), with r²SCAN+rVV10's static polarisabilities and the far atoms' potentials.", "lab_check_and_known_error": "This kind missed its lab check for levels, sites and ionisation energies, and passed it for the type of doping. The levels were measured by tunnelling in Mo and W dichalcogenides on substrates, while these sheets are free, and are themselves uncertain by 0.1 to 0.35 eV. With spin–orbit shifts added, HSE06's one-electron levels missed 21 measured depths by 0.30 eV on average (14% of the gap, against a mark of 10%), mostly by being shallower, and ordered 87% of clearly different pairs rightly. Its charge transition levels missed 12 by 0.29 eV (15%), the screened hybrid's by 0.27 (14%), and both ordered only 55% rightly. HSE06 had the measured type of doping in 24 of 26 cases, and the site, shape or spin in 10 of 14, some of them measured on thicker crystals, and two hosts' ionisation energies missed by 3% on average. Before doubtful measurements were set aside those were 25 of 29, 10 of 15 and, for three hosts, 6%. No formation energy was checked against a measurement. In r²SCAN+rVV10, and mostly in Mo and W dichalcogenides, a cell about twice as large moved formation energies and levels by 0.02 eV on average (under 1% of the mean energy or gap), though a shallow carrier's can move by 0.2. In that functional VASP repeated 49 formation energies to 0.02 eV on average (0.7% of their mean size), and 99 levels to under 0.01 eV (0.3% of the gap). In 59 cases from across this kind, a search with three times the starts found an HSE06 state that was over 0.1 eV lower (4% of a typical gap) at 10 of 195 charges, by up to 0.85 eV, though at none in a Mo or W dichalcogenide.", "definitions": "A defect counts as named while its guests stay near their sites and no other atom leaves its own by most of a bond. Other defects of the same atoms, such as swaps, weren't searched in full. Charge transition levels are thermodynamic, between the lowest shapes and spins found at each charge, and include the weakly screened energy of charging a sheet in vacuum. Of the band gaps, only the screened hybrid's and G₀W₀'s have that energy too, so a level just beyond another method's edge (a negative depth) can be inside a free sheet's gap. The screened hybrid's depths can be a few tenths of an eV too large, as its gap is mostly wider than G₀W₀'s and lacks spin–orbit coupling. A substrate or a dielectric would narrow the gap, and make donors and acceptors shallower. A carrier spreads over the cell if its mean weight on the outer half of the atoms is over 60% of that on all. A charge that is only such a carrier isn't counted, and a method that doesn't hold a charge has no value for its levels. A defect that is positive at mid-gap acts as a donor, and one that is negative as an acceptor, while a neutral one may still be a deep trap. There two charges are given where a level lies within 0.1 eV, and a neutral defect's spread carrier counts as given up. The screening length is 2π times the in-plane polarisability. One-electron levels are Kohn–Sham eigenvalues above that method's valence band, aligned by the far atoms with no charge correction. They're among the ten bands on either side of the last filled one, less those that spread over the cell. Without spin or spin–orbit coupling each holds two electrons. HSE06's solid reservoirs have r²SCAN+rVV10's cells, which are scaled to its own minimum unless they hold layers, chains or molecules. In a limit that is rich in one of the host's elements, the monolayer sets the other's, and no further compound is considered. A method in which the monolayer is unstable against its elements has no such limits. Heights count from the bent sheet, and nearest atoms are in Å from the defect's middle, with z along the normal. Moments are Hirshfeld's. A small v is a vacancy.", "notes": ["At the charge +2, r²SCAN+rVV10 didn't hold a further hole at the defect.", "At the charge -1, r²SCAN+rVV10 didn't hold a further electron at the defect.", "At the charge -2, r²SCAN+rVV10 didn't hold a further electron at the defect."], "host_values": {"vacuum": "Energies count from the mean of the two faces' vacuum levels. In HSE06 that of the S face, at positive z, lies 0.78 eV above the Se face's.", "lattice_constants_Å": {"HSE06": [3.215], "r²SCAN+rVV10": [3.237], "rev-vdW-DF2": [3.236]}, "bonds_in_HSE06_Å": {"Mo–S": [2.4], "Mo–Se": [2.5]}, "band_gap_eV": {"HSE06": 2.1, "screened hybrid": 2.59, "r²SCAN+rVV10": 1.67, "rev-vdW-DF2": 1.61, "r²SCAN+rVV10 with spin–orbit coupling": 1.6, "G₀W₀ from r²SCAN, on HSE06's structure": 2.33}, "valence_band_from_the_vacuum_eV": {"HSE06": -6.07, "screened hybrid": -6.33, "r²SCAN+rVV10": -5.88, "rev-vdW-DF2": -5.86, "r²SCAN+rVV10 with spin–orbit coupling": -5.82}, "static_screening_length_in_r²SCAN+rVV10_Å": 46.3, "formation_energy_eV_per_formula_unit": {"HSE06": -2.58, "r²SCAN+rVV10": -2.38, "rev-vdW-DF2": -2.23}}, "formation_energy_when_neutral_eV": {"caution": "Some of these results are doubtful; see the notes after them.", "from bcc K": {"HSE06": -0.25, "r²SCAN+rVV10": -0.62, "rev-vdW-DF2": -0.38}, "notes_on_the_results": {"caution": ["The defect overlaps its images, so this value depends on the cell's size. In r²SCAN+rVV10 it moves by +0.17 eV from Γ to the zone's boundary. In r²SCAN+rVV10 and rev-vdW-DF2 a carrier spreads over the cell, unlike in HSE06."]}}, "energy_released_as_the_free_neutral_atom_joins_the_sheet_eV": {"HSE06": 1.09, "r²SCAN+rVV10": 1.54, "rev-vdW-DF2": 1.21}, "charge_with_the_Fermi_level_at_mid_gap": {"HSE06": "+1", "screened hybrid": "+1", "r²SCAN+rVV10": "+1", "rev-vdW-DF2": "+1"}, "charges_stable_within_the_gap": {"HSE06": [1, 0], "screened hybrid": [1, 0]}, "charge_transition_levels": [{"transition": "(+1/0)", "caution": "Some of these results are doubtful; see the notes after them.", "from_the_vacuum_eV": {"HSE06": -4.4, "screened hybrid": -4.42, "r²SCAN+rVV10": -4.56, "rev-vdW-DF2": -4.59, "r²SCAN+rVV10 with spin–orbit coupling": -4.56}, "above_the_valence_band_eV": {"HSE06": 1.67, "screened hybrid": 1.92, "r²SCAN+rVV10": 1.32, "rev-vdW-DF2": 1.27, "r²SCAN+rVV10 with spin–orbit coupling": 1.25}, "below_the_conduction_band_eV": {"HSE06": 0.44, "screened hybrid": 0.67, "r²SCAN+rVV10": 0.35, "rev-vdW-DF2": 0.34, "r²SCAN+rVV10 with spin–orbit coupling": 0.35}, "notes_on_the_results": {"caution": ["The defect overlaps its images, so this value depends on the cell's size. In r²SCAN+rVV10 it moves by +0.17 eV from Γ to the zone's boundary. In the screened hybrid, r²SCAN+rVV10, rev-vdW-DF2 and r²SCAN+rVV10 with spin–orbit coupling a carrier spreads over the cell, unlike in HSE06."]}}], "agreement_of_the_methods": "HSE06, r²SCAN+rVV10 and rev-vdW-DF2 agree on the sign of the formation energy from the elements, and span 0.37 eV, or 60% of the largest. HSE06, screened hybrid, r²SCAN+rVV10 and rev-vdW-DF2 agree on its charge at mid-gap. From the vacuum, the 4 functionals' (+1/0) levels span 0.19 eV, or 9% of HSE06's gap.", "states": [{"charge": 1, "method": "HSE06", "net_spin_μB": 0, "structure": "One K lies 2.78 Å beyond the sheet's outer plane of atoms, in line with a site of Mo along the normal, with 3 Se at 3.36 Å.", "Bader_charges_e": ["K +0.92"], "one_electron_levels_in_the_gap_eV": {"HSE06": [], "r²SCAN+rVV10 with spin–orbit coupling": []}, "charge_correction_eV": 1.11, "nearest_atoms": ["K 0.00 0.00 -4.40", "Se 0.00 1.87 -1.61", "Se 1.62 -0.94 -1.61", "Se -1.62 -0.94 -1.61", "Mo 0.00 0.00 0.06"], "next_states_found": [{"higher_by_eV": {"HSE06": 0.03}, "net_spin_μB": 0, "structure": "One K lies 2.82 Å beyond the sheet's outer plane of atoms, in a hollow, with 3 Se at 3.39 Å."}]}, {"charge": 0, "method": "HSE06", "net_spin_μB": 1, "structure": "One K lies 2.63 Å beyond the sheet's outer plane of atoms, in line with a site of Mo along the normal, with 3 Se at 3.24 Å.", "largest_moments_μB": ["Mo 0.33", "Mo 0.08", "Mo 0.08", "Mo 0.08", "Mo 0.06", "Mo 0.06", "Mo 0.06"], "Bader_charges_e": ["K +0.89"], "one_electron_levels_in_the_gap_eV": {"HSE06": ["1.82: up, filled, 80% on Mo, 10% on S, 9% on Se"], "r²SCAN+rVV10 with spin–orbit coupling": []}, "nearest_atoms": ["K 0.00 0.00 -4.23", "Se -1.62 -0.94 -1.58", "Se 0.00 1.88 -1.58", "Se 1.63 -0.94 -1.58", "Mo 0.00 0.00 0.09"], "next_states_found": [{"higher_by_eV": {"HSE06": 0.03}, "net_spin_μB": 1, "structure": "One K lies 2.63 Å beyond the sheet's outer plane of atoms, in a hollow, with 3 Se at 3.24 Å."}]}], "lowest_neutral_shapes_of_the_search": [{"method": "r²SCAN+rVV10, roughly, in the small cell", "above_the_lowest_eV": 0.0, "net_spin_μB": 1, "structure": "One K lies 2.55 Å beyond the sheet's outer plane of atoms, in line with a site of Mo along the normal, with 3 Se at 3.18 Å and 1 Mo at 4.24 Å."}, {"method": "r²SCAN+rVV10, roughly, in the small cell", "above_the_lowest_eV": 0.04, "net_spin_μB": 1, "structure": "One K lies 2.56 Å beyond the sheet's outer plane of atoms, in a hollow, with 3 Se at 3.19 (×2) and 3.20 Å."}], "run_times": ["r²SCAN+rVV10 single point in our DFT code (48 atoms): 18 s on 4 vCPUs (AMD EPYC).", "r²SCAN+rVV10 rough relaxations of the search, up to eight in turn, in our DFT code, 13 runs (49 atoms): 225 to 11,624 s each on 4 vCPUs (AMD EPYC 9755).", "relaxations with a learned potential, and not DFT (49 atoms): 3 s on one shared H100.", "r²SCAN+rVV10 single point in our DFT code, 4 runs (108 to 109 atoms): 32 to 243 s each on 16 vCPUs (AMD EPYC, AMD EPYC 9755).", "r²SCAN+rVV10 relaxation in our DFT code, 12 runs (109 atoms): 77 to 1,285 s each on 16 vCPUs (AMD EPYC 9755, Intel Xeon 6975P-C).", "HSE06 single point in our DFT code (108 atoms): 18 s on one H200.", "HSE06 relaxation in our DFT code, 4 runs (109 atoms): 14 to 22 s each on one H100.", "HSE06 search for a lower electronic state in our DFT code, 4 runs (109 atoms): 41 to 65 s each on one H100.", "r²SCAN+rVV10 search for a lower electronic state in our DFT code, 4 runs (109 atoms): 612 to 1,369 s each on 16 vCPUs (AMD EPYC 9755).", "screened hybrid single point in our DFT code (108 atoms): 24 s on one H200.", "screened hybrid single point with a search for a lower electronic state in our DFT code, 2 runs (109 atoms): 39 to 124 s each on one H100.", "rev-vdW-DF2 single point in our DFT code (108 atoms): 30 s on 16 vCPUs (AMD EPYC).", "rev-vdW-DF2 relaxation with a search for a lower electronic state in our DFT code, 2 runs (109 atoms): 85 to 322 s each on 16 vCPUs (AMD EPYC 9755).", "r²SCAN+rVV10 spin–orbit single point in our DFT code (108 atoms): 14 s on one H200.", "r²SCAN+rVV10 spin–orbit single point with a search for a lower electronic state in our DFT code, 2 runs (109 atoms): 19 to 53 s each on one H100."]}